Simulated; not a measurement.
{"formula": "TiRuOsSi", "space_group": "F-43m", "property": "relaxed structure and formation energy", "method": {"name": "r²SCAN", "program": "our DFT code", "known_error": "On alloys and other crystals with few anions or none in our tests, it missed measured formation enthalpies by 0.05 eV per atom and volumes by 1.5% on average. Its competing phases and elements may have used any of our builds. Put on one zero, their energies agreed within 0.13 meV per atom in nine of ten, but about one magnetic run in fifty ended in another state."}, "notes": ["A learned potential took the relaxation's first steps, and DFT finished it. No distortion of lower symmetry was looked for, except any that an order of spins or orbitals brings, so the crystal may be unstable against one.", "The hull is built from a list of measured and predicted phases of these elements, in the same method. Most of those were relaxed by a learned potential and then loosely by DFT, which in a few left the potential's cell as it was.", "In our tests the cohesive energies of 22 transition metals missed by 0.4 eV per atom on average, and a compound carries its elements' errors in proportion.", "Our list of phases has no other structure of this formula, so none was compared.", "In an intermetallic compound, boride, carbide or silicide of a transition metal, the gap in r²SCAN can be too wide as well as too narrow."], "caution": "Some of these results are doubtful; see the notes after them.", "values": {"formation_energy_eV_per_atom": -0.839, "energy_above_hull_meV_per_atom": 0, "cohesive_energy_eV_per_atom": 6.78, "band_gap_eV": 0.09, "gap_is_direct": false, "least_direct_gap_eV": 0.7, "density_g_per_cm3": 11.39, "volume_Å3_per_atom": 13.38, "magnetic_order": "none", "formation_energy_with_spin_orbit_eV_per_atom": -0.824, "band_gap_with_spin_orbit_eV": 0.0, "states_at_fermi_level_with_spin_orbit_per_eV_per_atom": 0.003, "dimensions_of_bonding": 3, "is_polar": false, "nearest_neighbours_Å": {"Ru–Si": 2.59, "Ti–Os": 2.59, "Ti–Ru": 2.59}, "neighbours": {"Ti": "4 Ru at 2.59 Å, 4 Os at 2.59 Å and 6 Si at 2.99 Å", "Ru": "4 Si at 2.59 Å, 4 Ti at 2.59 Å and 6 Os at 2.99 Å", "Os": "4 Ti at 2.59 Å, 4 Si at 2.59 Å and 6 Ru at 2.99 Å", "Si": "4 Ru at 2.59 Å, 4 Os at 2.59 Å and 6 Ti at 2.99 Å"}, "lowest_mixture_of_other_formulas": [{"formula": "Os2TiSi", "space_group": "Fm-3m", "share_of_atoms": 0.5, "formation_energy_eV_per_atom": -0.703, "structure_is_from": "the Materials Project"}, {"formula": "Ru2TiSi", "space_group": "Fm-3m", "share_of_atoms": 0.5, "formation_energy_eV_per_atom": -0.968, "structure_is_from": "the Materials Project"}], "energy_above_that_mixture_meV_per_atom": -4}, "structure": {"cell": {"a": 5.983}, "sites": [["Ti", "4a", 0, 0, 0], ["Ru", "4c", 0.25, 0.25, 0.25], ["Os", "4d", 0.75, 0.75, 0.75], ["Si", "4b", 0.5, 0.5, 0.5]], "relaxed_in": "r²SCAN", "before_relaxation": {"source": "a calculated one from the Open Quantum Materials Database", "space_group": "F-43m", "cell": {"a": 6.018}, "sites": [["Ti", "4a", 0, 0, 0], ["Ru", "4c", 0.25, 0.25, 0.25], ["Os", "4d", 0.75, 0.75, 0.75], ["Si", "4b", 0.5, 0.5, 0.5]]}}, "notes_on_the_results": {"notes": ["The values with spin–orbit coupling rest on a further run, with no atom moved. All the others leave it out. In our tests on six compounds, our DFT code and VASP differed by 0.01 eV per atom on average in the coupling's effect on the formation energy. The states at the Fermi level that it has with the coupling are averaged over about 0.1 eV, and the mesh of k-points doesn't resolve so few.", "With a gap as narrow as this crystal's, r²SCAN can put the wrong valley lowest, as it does in Ge.", "The formation energy is relative to ω-Ti (lower in r²SCAN than its usual form), hcp Ru, hcp Os and diamond Si.", "The relaxed crystal is itself among the listed phases, one from our own calculations.", "No lower state came from starting with parallel spins.", "The band gap is indirect, from Γ to X. The least direct gap lies at X.", "With spin–orbit coupling any gap is at most 0.03 eV."]}, "run_times": {"relaxation_and_ground_state": ["The learned potential PET-MAD, first guess at the structure, which DFT may not use (4 atoms): 15 s on 4 vCPUs (Intel Xeon).", "Our DFT code, r²SCAN single point, 6 runs (4 atoms): from 4 s (9×9×9 k-mesh, light settings) to 6 s (9×9×9 k-mesh, spin-polarised, light settings) on 4 vCPUs (AMD EPYC), summing to 31 s.", "Our DFT code, r²SCAN relaxation, 2 runs (4 atoms): 6 s (9×9×9 k-mesh, 4 steps) and 13 s (16×16×16 k-mesh, 2 steps) on 4 vCPUs (AMD EPYC).", "Our DFT code, r²SCAN single point with band energies, 2 runs (4 atoms, 9×9×9 k-mesh): 5 s (bands at 5 k-points) and 7 s (bands at 145 k-points) on 4 vCPUs (AMD EPYC).", "Our DFT code, r²SCAN+SOC single point with band energies (4 atoms, 8×8×8 k-mesh, bands at 7 k-points): 6 s on 4 vCPUs (AMD EPYC).", "Our DFT code, r²SCAN+SOC single point with density of states (4 atoms, 14×14×14 k-mesh): 17 s on 16 vCPUs (AMD EPYC).", "Together these used 10 vCPU-minutes."]}}